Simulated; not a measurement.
{"material": "Ir(111) on YAlO₃(010) (orthorhombic perovskite structure)", "family": "metal films on oxides and halides", "design": {"metal": "Ir(111)", "substrate": "YAlO3(010)"}, "interface": "Ir(111) on YAlO₃(010) (orthorhombic perovskite structure)", "metal_structure": "fcc", "model": "A clean film on a clean face, at 0 K. It is strained to a common cell with at least six of its atoms to a layer, and never to a smaller one or a multiple of that, even where the two lattices match, so it usually meets the face at many different sites. The work of adhesion is the work to part them, or twice the metal's surface energy if that is less. The contact angle follows from it by the Young–Dupré equation.", "method": "r²SCAN+rVV10 with PAW at 450 eV, in the DFT code. The learned potential PET-MAD searched for the face's reconstruction and the film's placing, and DFT relaxed the lowest that it found, with the ceramic's lower half held and the film's outer layers rigid. There is no dipole correction. The ceramic's surface energy is that of the lowest reconstruction that PET-MAD found in short searches of the face's smallest cell and of larger ones, by r²SCAN+rVV10, with its own PAW datasets and a smooth cutoff centred on 540 eV. It was relaxed on the slab's top, and the underside's share was taken off, so that the value is for a slab with it on both faces. A longer search might lower it. Each material's crystal, the ceramic's surface energy, the metal's and an insulator's band edges were calculated once beforehand, and aren't among this design's timed runs. The crystals and edges are from the DFT code, and a surface energy whose method isn't given above is from the DFT code.", "check_against_measurements": {"summary": "The work of adhesion was compared with published wetting, mostly read at second hand (Harding 1970, Ogino 1973, Li 1992, Gladkikh 2015, and others). Nearly all is of liquid drops, whose works were divided by 0.78, the median ratio of the liquids' measured tensions to the calculated surface energies. On 46 pairs, changes were 0.73 J/m² off, against 0.84 for predicting none, but changes of substrate alone were no better than predicting none, and Fe, Co and Ni on silica came out about 1 J/m² too low. So the least change is supported only for a change of metal. A single contact angle, fitted to all pairs, does better, at 0.60. Pairs that reacted in the laboratory were left out, though some are allowed here, such as Ti on MgO. The angle was not scored, and the height and the barrier are unchecked. Three pairs that were found later, on Y₂O₃ and BaTiO₃, were missed by 0.4 to 0.6 J/m², and leave those figures nearly as they are. Only 16 of the listed crystals were compared, so the rest are unchecked, as are films of Sb, Bi and compounds.", "properties": {"work of adhesion": {"bar": "missed, with an error in a change of 0.73 J/m² where at most 0.45 was allowed, and 73% of signs right where 80% were needed", "least_change_taken_as_resolved": "0.8 J/m²"}}, "failed": {"a work of adhesion's change between two substrates": "an error in a change of 0.68 J/m², against a bar of 0.45 and 0.60 for predicting no change"}}, "warnings": ["This face is polar, so half of its outermost plane was moved to the slab's other side. A real one may be compensated otherwise."], "caution": "Some of these results are doubtful; see the notes after them.", "work_of_adhesion_J_per_m2": null, "work_to_part_J_per_m2": null, "work_to_part_before_sides_relax_J_per_m2": null, "work_to_part_by_PET_MAD_J_per_m2": null, "given_back_as_sides_relax_J_per_m2": null, "contact_angle_degrees": null, "metal_surface_energy_J_per_m2": 2.91, "ceramic_surface_energy_mean_of_both_faces_J_per_m2": 1.95, "first_layer_above_highest_ceramic_atom_angstrom": 2.06, "first_layer_to_nearest_ceramic_atom": {"Ir–Al": {"least_angstrom": 2.37, "mean_angstrom": 2.99, "film_atoms": 13, "film_atoms_near_the_least": 5, "near_means_within_angstrom": 0.35}, "Ir–O": {"least_angstrom": 2.06, "mean_angstrom": 2.83, "film_atoms": 13, "film_atoms_near_the_least": 5, "near_means_within_angstrom": 0.35}, "Ir–Y": {"least_angstrom": 4.0, "mean_angstrom": 4.25, "film_atoms": 13, "film_atoms_near_the_least": 9, "near_means_within_angstrom": 0.35}}, "in_the_top_angstrom_of_a_cell_of_the_bare_face": "2 O and 1 Al, for the reconstruction under the film", "area_angstrom2": 82.3, "film_principal_strains": [0.0466, -0.0493], "angle_as_laid_between_film_shortest_in_plane_bond_and_face_shortest_repeat_degrees": 8.4, "k_mesh": [4, 3, 1], "electron_barrier_with_HSE06_edges_eV": null, "ceramic_HSE06_gap_on_its_mesh_eV": 7.38, "barrier_range_over_the_middle_atoms_eV": null, "barrier_definition": "The bulk's HSE06 conduction edge, lined up on the electrostatic potential at the slab's middle atoms, less the slab's r²SCAN+rVV10 Fermi level. The range is the span of those atoms' line-ups. That span is between single sites of a thin, relaxed slab, and isn't the mean's error. In 173 test designs the innermost atoms alone moved the mean by at most about 0.25 eV.", "bulk_HSE06_and_r2SCAN_edges_seconds_on_16_CPUs": 37, "crystals": ["YAlO₃ is indexed in Pnma, with a = 5.310 Å, b = 7.362 Å, c = 5.168 Å, as DFT relaxed it. It started from the Materials Project's entry mp-3792, which PET-MAD relaxed first."], "structure_relaxed_by_PET_MAD": {"cell_angstrom": [[5.168, 5.31, 0.0], [-10.337, 5.31, 0.0], [0.0, 0.0, 34.719]], "elements": ["Al", "Al", "Al", "O", "O", "O", "O", "O", "O", "Y", "Y", "Y", "Y", "Y", "Y", "O", "O", "O", "O", "O", "O", "O", "O", "O", "O", "O", "O", "Al", "Al", "Al", "Al", "Al", "Al", "O", "O", "O", "O", "O", "O", "Y", "Y", "Y", "Y", "Y", "Y", "O", "O", "O", "O", "O", "O", "O", "O", "O", "O", "O", "O", "Al", "Al", "Al", "Al", "Al", "Al", "O", "O", "O", "O", "O", "O", "Y", "Y", "Y", "Y", "Y", "Y", "O", "O", "O", "O", "O", "O", "O", "O", "O", "O", "O", "O", "Al", "Al", "Al", "Al", "Al", "Al", "O", "O", "O", "O", "O", "O", "Y", "Y", "Y", "Y", "Y", "Y", "O", "O", "O", "O", "O", "O", "O", "O", "O", "O", "O", "O", "Al", "Al", "Al", "Ir", "Ir", "Ir", "Ir", "Ir", "Ir", "Ir", "Ir", "Ir", "Ir", "Ir", "Ir", "Ir", "Ir", "Ir", "Ir", "Ir", "Ir", "Ir", "Ir", "Ir", "Ir", "Ir", "Ir", "Ir", "Ir", "Ir", "Ir", "Ir", "Ir", "Ir", "Ir", "Ir", "Ir", "Ir", "Ir", "Ir", "Ir", "Ir", "Ir", "Ir", "Ir", "Ir", "Ir", "Ir", "Ir", "Ir", "Ir", "Ir", "Ir", "Ir", "Ir"], "positions_angstrom": [[-2.308, 7.611, 5.73], [-7.476, 7.611, 5.73], [-2.308, 2.301, 5.73], [-2.558, 5.991, 5.5], [-7.726, 5.991, 5.5], [2.611, 5.991, 5.5], [-6.074, 3.211, 5.828], [-6.074, 8.521, 5.828], [-0.906, 3.211, 5.828], [-7.723, 5.021, 7.372], [2.614, 5.021, 7.372], [-2.554, 5.021, 7.372], [0.01, 7.695, 7.584], [-5.159, 7.695, 7.584], [0.01, 2.385, 7.584], [-4.74, 5.485, 7.537], [-9.908, 5.485, 7.537], [0.429, 5.485, 7.537], [-3.049, 8.107, 7.29], [2.119, 2.796, 7.29], [-3.049, 2.796, 7.29], [-6.272, 3.738, 9.005], [-6.272, 9.049, 9.005], [-1.104, 3.738, 9.005], [-1.581, 6.417, 8.958], [-6.75, 6.417, 8.958], [-1.581, 1.106, 8.958], [-2.574, 7.971, 9.37], [-7.742, 7.971, 9.37], [-2.574, 2.661, 9.37], [-5.183, 5.302, 9.292], [5.154, 5.302, 9.292], [-0.015, 5.302, 9.292], [-3.675, 9.476, 9.636], [1.494, 4.165, 9.636], [-3.675, 4.165, 9.636], [-4.096, 6.883, 9.689], [1.072, 1.573, 9.689], [1.072, 6.883, 9.689], [-5.107, 8.246, 11.189], [0.062, 2.936, 11.189], [-5.107, 2.936, 11.189], [-2.66, 5.581, 11.145], [-7.829, 5.581, 11.145], [2.508, 5.581, 11.145], [-2.142, 7.848, 11.182], [-7.311, 7.848, 11.182], [-2.142, 2.537, 11.182], [-5.605, 5.204, 11.152], [4.732, 5.204, 11.152], [-0.437, 5.204, 11.152], [-4.102, 6.868, 12.687], [1.067, 1.557, 12.687], [1.067, 6.868, 12.687], [-3.651, 9.523, 12.687], [1.517, 4.212, 12.687], [-3.651, 4.212, 12.687], [-5.168, 5.31, 13.01], [0.0, 0.0, 13.01], [-0.0, 5.31, 13.01], [-2.584, 7.966, 13.01], [2.584, 2.655, 13.01], [-2.584, 2.655, 13.01], [-1.515, 6.418, 13.354], [-6.685, 6.407, 13.35], [-1.509, 1.11, 13.342], [-6.244, 3.753, 13.349], [-6.23, 9.07, 13.336], [-1.068, 3.764, 13.354], [-7.691, 5.022, 14.879], [2.68, 5.042, 14.84], [-2.535, 5.053, 14.86], [-0.069, 7.709, 14.859], [-5.264, 7.672, 14.877], [-0.051, 2.384, 14.876], [-4.745, 5.4, 14.868], [-9.881, 5.445, 14.857], [0.454, 5.437, 14.842], [-3.049, 8.062, 14.9], [2.161, 2.782, 14.868], [-3.016, 2.793, 14.878], [-6.267, 3.736, 16.408], [-6.243, 9.136, 16.31], [-1.077, 3.818, 16.416], [-1.49, 6.399, 16.395], [-6.701, 6.376, 16.369], [-1.498, 1.116, 16.361], [-2.668, 7.941, 16.769], [2.638, 2.679, 16.727], [-2.592, 2.672, 16.738], [-5.206, 5.297, 16.729], [-5.147, 10.611, 16.705], [0.034, 5.319, 16.637], [-3.658, 9.558, 17.127], [1.481, 4.225, 17.056], [-3.711, 4.199, 17.074], [-4.194, 6.827, 17.099], [1.05, 1.576, 17.035], [1.062, 6.845, 17.035], [-5.006, 8.261, 18.779], [0.039, 2.944, 18.519], [-5.328, 2.814, 18.46], [-2.595, 5.455, 18.571], [-7.866, 5.791, 18.672], [2.568, 5.618, 18.482], [-2.286, 7.664, 18.558], [-7.177, 7.908, 18.456], [-2.11, 2.541, 18.524], [-5.725, 5.024, 18.749], [4.678, 5.214, 18.692], [-0.35, 5.261, 18.825], [-5.28, 7.031, 20.536], [1.04, 1.707, 19.911], [0.21, 7.536, 20.465], [-9.022, 4.292, 20.284], [1.881, 5.301, 20.47], [-3.514, 4.864, 20.402], [-5.224, 5.281, 20.488], [0.146, 0.3, 20.397], [0.178, 5.765, 20.523], [-4.401, 13.816, 22.678], [-0.467, 16.666, 22.67], [-1.644, 14.21, 22.693], [-6.062, 15.806, 22.6], [-7.114, 13.406, 22.683], [-3.148, 16.251, 22.58], [-8.698, 15.435, 22.534], [-4.815, 18.327, 22.566], [-10.345, 17.568, 22.605], [-11.59, 15.062, 22.542], [-7.52, 17.928, 22.677], [-13.13, 17.12, 22.69], [-9.07, 19.971, 22.468], [-3.102, 14.743, 24.846], [-4.3, 12.287, 24.848], [-0.293, 15.158, 24.831], [-4.678, 16.792, 24.776], [-5.879, 14.333, 24.87], [-1.95, 17.182, 24.845], [-7.491, 16.371, 24.844], [-8.689, 13.93, 24.777], [-9.046, 18.445, 24.774], [-10.226, 15.988, 24.76], [-6.247, 18.838, 24.832], [-11.818, 18.013, 24.838], [-13.042, 15.554, 24.837], [-1.79, 15.662, 27.005], [-2.982, 13.21, 27.005], [-4.175, 10.76, 27.005], [-3.38, 17.704, 27.005], [-4.573, 15.253, 27.005], [-5.765, 12.802, 27.005], [-6.163, 17.296, 27.005], [-7.356, 14.844, 27.005], [-7.753, 19.338, 27.005], [-8.946, 16.887, 27.005], [-10.139, 14.436, 27.005], [-10.536, 18.93, 27.005], [-11.729, 16.478, 27.005], [-4.44, 13.755, 29.219], [-0.464, 16.615, 29.219], [-1.657, 14.164, 29.219], [-6.03, 15.798, 29.219], [-7.223, 13.347, 29.219], [-3.247, 16.206, 29.219], [-8.813, 15.389, 29.219], [-4.838, 18.249, 29.219], [-10.404, 17.432, 29.219], [-11.596, 14.981, 29.219], [-7.621, 17.84, 29.219], [-13.187, 17.023, 29.219], [-9.211, 19.883, 29.219]]}, "structure_relaxed_by_DFT": {"cell_angstrom": [[5.168, 5.31, 0.0], [-10.337, 5.31, 0.0], [0.0, 0.0, 34.719]], "elements": ["Al", "Al", "Al", "O", "O", "O", "O", "O", "O", "Y", "Y", "Y", "Y", "Y", "Y", "O", "O", "O", "O", "O", "O", "O", "O", "O", "O", "O", "O", "Al", "Al", "Al", "Al", "Al", "Al", "O", "O", "O", "O", "O", "O", "Y", "Y", "Y", "Y", "Y", "Y", "O", "O", "O", "O", "O", "O", "O", "O", "O", "O", "O", "O", "Al", "Al", "Al", "Al", "Al", "Al", "O", "O", "O", "O", "O", "O", "Y", "Y", "Y", "Y", "Y", "Y", "O", "O", "O", "O", "O", "O", "O", "O", "O", "O", "O", "O", "Al", "Al", "Al", "Al", "Al", "Al", "O", "O", "O", "O", "O", "O", "Y", "Y", "Y", "Y", "Y", "Y", "O", "O", "O", "O", "O", "O", "O", "O", "O", "O", "O", "O", "Al", "Al", "Al", "Ir", "Ir", "Ir", "Ir", "Ir", "Ir", "Ir", "Ir", "Ir", "Ir", "Ir", "Ir", "Ir", "Ir", "Ir", "Ir", "Ir", "Ir", "Ir", "Ir", "Ir", "Ir", "Ir", "Ir", "Ir", "Ir", "Ir", "Ir", "Ir", "Ir", "Ir", "Ir", "Ir", "Ir", "Ir", "Ir", "Ir", "Ir", "Ir", "Ir", "Ir", "Ir", "Ir", "Ir", "Ir", "Ir", "Ir", "Ir", "Ir", "Ir", "Ir", "Ir"], "positions_angstrom": [[-2.308, 7.611, 5.73], [-7.476, 7.611, 5.73], [-2.308, 2.301, 5.73], [-2.558, 5.991, 5.5], [-7.726, 5.991, 5.5], [2.611, 5.991, 5.5], [-6.074, 3.211, 5.828], [-6.074, 8.521, 5.828], [-0.906, 3.211, 5.828], [-7.723, 5.021, 7.372], [2.614, 5.021, 7.372], [-2.554, 5.021, 7.372], [0.01, 7.695, 7.584], [-5.159, 7.695, 7.584], [0.01, 2.385, 7.584], [-4.74, 5.485, 7.537], [-9.908, 5.485, 7.537], [0.429, 5.485, 7.537], [-3.049, 8.107, 7.29], [2.119, 2.796, 7.29], [-3.049, 2.796, 7.29], [-6.272, 3.738, 9.005], [-6.272, 9.049, 9.005], [-1.104, 3.738, 9.005], [-1.581, 6.417, 8.958], [-6.75, 6.417, 8.958], [-1.581, 1.106, 8.958], [-2.574, 7.971, 9.37], [-7.742, 7.971, 9.37], [-2.574, 2.661, 9.37], [-5.183, 5.302, 9.292], [5.154, 5.302, 9.292], [-0.015, 5.302, 9.292], [-3.675, 9.476, 9.636], [1.494, 4.165, 9.636], [-3.675, 4.165, 9.636], [-4.096, 6.883, 9.689], [1.072, 1.573, 9.689], [1.072, 6.883, 9.689], [-5.107, 8.246, 11.189], [0.062, 2.936, 11.189], [-5.107, 2.936, 11.189], [-2.66, 5.581, 11.145], [-7.829, 5.581, 11.145], [2.508, 5.581, 11.145], [-2.142, 7.848, 11.182], [-7.311, 7.848, 11.182], [-2.142, 2.537, 11.182], [-5.605, 5.204, 11.152], [4.732, 5.204, 11.152], [-0.437, 5.204, 11.152], [-4.102, 6.868, 12.687], [1.067, 1.557, 12.687], [1.067, 6.868, 12.687], [-3.651, 9.523, 12.687], [1.517, 4.212, 12.687], [-3.651, 4.212, 12.687], [-5.168, 5.31, 13.01], [0.0, 0.0, 13.01], [0.0, 5.31, 13.01], [-2.584, 7.966, 13.01], [2.584, 2.655, 13.01], [-2.584, 2.655, 13.01], [-1.515, 6.414, 13.343], [-6.685, 6.404, 13.34], [-1.509, 1.107, 13.33], [-6.243, 3.75, 13.338], [-6.229, 9.068, 13.328], [-1.067, 3.762, 13.344], [-7.693, 5.017, 14.866], [2.675, 5.045, 14.824], [-2.537, 5.052, 14.848], [-0.061, 7.705, 14.845], [-5.263, 7.668, 14.866], [-0.047, 2.387, 14.866], [-4.749, 5.392, 14.856], [-9.879, 5.445, 14.845], [0.45, 5.429, 14.832], [-3.047, 8.051, 14.883], [2.167, 2.78, 14.858], [-3.01, 2.784, 14.865], [-6.27, 3.734, 16.382], [-6.241, 9.144, 16.293], [-1.08, 3.819, 16.404], [-1.488, 6.401, 16.382], [-6.703, 6.375, 16.355], [-1.49, 1.118, 16.34], [-2.665, 7.941, 16.739], [2.64, 2.691, 16.705], [-2.588, 2.674, 16.719], [-5.208, 5.294, 16.708], [-5.141, 10.617, 16.682], [0.03, 5.317, 16.627], [-3.648, 9.564, 17.089], [1.482, 4.227, 17.032], [-3.708, 4.2, 17.045], [-4.195, 6.829, 17.063], [1.051, 1.59, 17.016], [1.065, 6.847, 17.003], [-4.987, 8.266, 18.734], [0.029, 2.95, 18.511], [-5.339, 2.805, 18.409], [-2.603, 5.466, 18.535], [-7.854, 5.812, 18.615], [2.589, 5.612, 18.434], [-2.3, 7.669, 18.534], [-7.161, 7.916, 18.428], [-2.107, 2.531, 18.501], [-5.716, 5.026, 18.69], [4.704, 5.224, 18.651], [-0.353, 5.277, 18.77], [-5.256, 7.014, 20.471], [1.078, 1.707, 19.875], [0.248, 7.539, 20.402], [-9.025, 4.272, 20.261], [1.888, 5.29, 20.411], [-3.527, 4.837, 20.366], [-5.234, 5.264, 20.421], [0.166, 0.303, 20.347], [0.189, 5.769, 20.451], [-4.411, 13.804, 22.583], [-0.484, 16.662, 22.584], [-1.644, 14.217, 22.596], [-6.041, 15.821, 22.523], [-7.109, 13.414, 22.584], [-3.147, 16.26, 22.51], [-8.691, 15.45, 22.477], [-4.822, 18.324, 22.488], [-10.351, 17.567, 22.529], [-11.573, 15.07, 22.469], [-7.522, 17.929, 22.581], [-13.113, 17.126, 22.591], [-9.077, 19.981, 22.43], [-3.11, 14.728, 24.747], [-4.286, 12.279, 24.743], [-0.292, 15.149, 24.729], [-4.681, 16.779, 24.694], [-5.876, 14.324, 24.762], [-1.961, 17.171, 24.745], [-7.494, 16.368, 24.734], [-8.69, 13.914, 24.676], [-9.051, 18.423, 24.684], [-10.232, 15.972, 24.681], [-6.251, 18.832, 24.724], [-11.824, 18.008, 24.73], [-13.043, 15.547, 24.736], [-1.799, 15.65, 26.911], [-2.992, 13.199, 26.911], [-4.184, 10.748, 26.911], [-3.389, 17.692, 26.911], [-4.582, 15.242, 26.911], [-5.775, 12.79, 26.911], [-6.172, 17.284, 26.911], [-7.365, 14.833, 26.911], [-7.763, 19.326, 26.911], [-8.955, 16.876, 26.911], [-10.148, 14.424, 26.911], [-10.546, 18.918, 26.911], [-11.738, 16.467, 26.911], [-4.45, 13.744, 29.125], [-0.474, 16.603, 29.125], [-1.666, 14.152, 29.125], [-6.04, 15.786, 29.125], [-7.232, 13.335, 29.125], [-3.257, 16.195, 29.125], [-8.823, 15.378, 29.125], [-4.847, 18.237, 29.125], [-10.413, 17.42, 29.125], [-11.606, 14.969, 29.125], [-7.63, 17.829, 29.125], [-13.196, 17.012, 29.125], [-9.22, 19.871, 29.125]]}, "notes_on_the_results": {"warnings": ["The film wasn't laid on the reconstruction whose surface energy is given, but on a costlier one. On the lower one its height, its structure and any barrier could differ a good deal."], "why_null": "Values of work_of_adhesion_J_per_m2, work_to_part_J_per_m2, work_to_part_before_sides_relax_J_per_m2, work_to_part_by_PET_MAD_J_per_m2, given_back_as_sides_relax_J_per_m2, contact_angle_degrees, electron_barrier_with_HSE06_edges_eV and barrier_range_over_the_middle_atoms_eV that aren't known to be sound are left out."}, "run_times": ["search of a film's placings with PET-MAD (172 atoms): 250 s on 16 vCPUs (AMD EPYC).", "r²SCAN+rVV10 relaxation of a slab, 6 runs (52 to 172 atoms): 78 to 1,551 s each on 16 vCPUs (AMD EPYC, Intel Xeon).", "r²SCAN+rVV10 levels of a slab (172 atoms): 188 s on 16 vCPUs (AMD EPYC)."]}